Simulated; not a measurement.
{"formula": "Sr2Pd3AgAl4", "space_group": "P-4m2", "property": "orbital make-up of the electronic states", "method": {"name": "r²SCAN, with Löwdin's projections of the states", "program": "our DFT code", "known_error": "In our tests on 61 crystals, our DFT code and VASP agreed within 0.05 eV on a centre and 1 point on a share nine times in ten, but another choice of orbitals often changes a share by 10 to 60% of itself, and typically moves a centre by 0.1 eV, or by 0.3 for an early metal's d and 0.7 for a metal's p."}, "notes": ["Our DFT code projects the states on free atoms' orbitals, made orthogonal by Löwdin's method, and our own script averages over energy, so counts and shares are approximate.", "A shell's centre is the mean energy of the middle 80% of its filled states, over all its element's atoms, and its marks are the means around their 10% and 90% points. Its count includes its share of the bonds, so a formally empty shell has one too.", "Energies are from the Fermi level, and states are counted down to −12 eV, or −17 for Al 3p. A shell may have gaps between its marks, so its centre is a mean and needn't be a level. Weight in a distant band can pull a mark far out, and the centre too.", "Densities of states are of both spins, and are converged to about 5%, except beside narrow peaks and in dips. Those at the Fermi level are averaged over about 0.1 eV, so beside a steep edge they take in its tail.", "The rest of the states lies in shells that aren't named, such as most elements' outer s, or in no orbital, as between the atoms. Most metals' empty p shells aren't projected on, so their neighbours' counts and shares take in part of that weight.", "The empty d shell of Sr is projected on for the shares, and not for the counts.", "The d shell of Sr is wide enough to take in part of the neighbours' states, so its weight at the Fermi level can be too high."], "structure": {"cell": {"a": 4.503, "c": 10.114}, "sites": [["Sr", "2g", 0, 0.5, 0.247], ["Pd", "1a", 0, 0, 0], ["Pd", "2g", 0, 0.5, 0.6239], ["Ag", "1b", 0.5, 0.5, 0], ["Al", "1c", 0.5, 0.5, 0.5], ["Al", "1d", 0, 0, 0.5], ["Al", "2g", 0, 0.5, 0.8754]], "relaxed_in": "r²SCAN", "starting_structure": "a calculated one from the Alexandria database"}, "values": {"filled_shells": {"Pd 4d": {"electrons_per_atom": 9.4, "centre_eV": -3.53, "lower_mark_eV": -4.6, "upper_mark_eV": -2.5}, "Ag 4d": {"electrons_per_atom": 9.8, "centre_eV": -5.74, "lower_mark_eV": -6.5, "upper_mark_eV": -4.6}, "Al 3p": {"electrons_per_atom": 2.3, "centre_eV": -2.58, "lower_mark_eV": -5.7, "upper_mark_eV": -0.3}}, "states_at_the_fermi_level_per_eV_per_atom": 0.52, "mean_states_per_eV_per_atom_in_ranges_from_the_fermi_level": {"−1.5 to 0 eV": 0.42, "−0.3 to 0 eV": 0.5, "0 to 0.3 eV": 0.5, "0 to 1.5 eV": 0.44}, "shares_at_the_fermi_level_percent": {"Al 3p": 50, "Sr 4d": 22, "Pd 4d": 12, "Ag 4d": 1, "the rest": 14}, "states_at_the_fermi_level_per_eV_per_atom_of_its_element": {"Sr 4d": 0.58, "Pd 4d": 0.21, "Ag 4d": 0.07, "Al 3p": 0.65}}, "ground_state": {"method": "r²SCAN", "program": "our DFT code", "energy_above_hull_meV_per_atom": 62, "magnetic_order": "none"}, "notes_on_the_results": {"notes": ["Within 1.5 eV of the Fermi level the density of states, per eV and atom and averaged over about 0.1 eV, is highest (0.56) at +0.35 eV. Within 1.5 eV of the Fermi level it is lowest (0.31) at −1.30 eV."]}, "run_times": {"this_property": ["Our DFT code, r²SCAN single point with density of states, 2 runs (10 atoms, 256 k-points, 1,575-point k-mesh for the density of states): 23 to 27 s each on 16 vCPUs (AMD EPYC).", "Of these, the runs added for the analysis of the shells (methods run: r²SCAN) used 7.2 vCPU-minutes.", "Of these, the runs added for the analysis of the Fermi level (methods run: r²SCAN) used 6.1 vCPU-minutes.", "A calculation may also rest on runs that weren't added for it."]}}